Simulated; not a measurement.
{"formula": "VP3O9", "space_group": "Cc", "property": "effective masses", "method": {"name": "r²SCAN+U without spin–orbit coupling or phonons, as the bare bands' conductivity masses, averaged over each edge's carriers at 300 K", "program": "The DFT code and BoltzTraP2 26.3.1"}, "notes": ["A carrier's mass is the harmonic mean over directions.", "The distance to the next band is the least at one k-point, among the states within 0.1 eV of the edge.", "A density-of-states mass is that of one band with both spins which would hold as many carriers.", "The moments are held in their order, which a real crystal may have lost at 300 K. Another order, even of nearly the same energy, can halve or double a heavy mass.", "Values are capped at 50 mₑ. A heavier mass is only rough, and the interpolation's noise can make it far too light.", "These masses can depend strongly on the U, and with the same U two codes differed by a quarter in one of our tests. Real carriers in such a crystal may hop as small polarons, which are left out.", "Coordinates of k are in the reciprocal axes of the conventional cell.", "The remaining notes are on the crystal's structure and ground state.", "In our tests on oxides, the gap in r²SCAN with a U missed measured ones by 0.5 eV on average, and was about as often too wide as too narrow.", "r²SCAN+U can choose the wrong magnetic order, or give one to a crystal that really has none."], "caution": "Some of these results are doubtful; see the notes after them.", "structure": {"cell": {"a": 13.242, "b": 19.169, "c": 9.473, "beta": 127.19}, "sites": [["V", "4a", 0, 0.0796, 0], ["V", "4a", 0.0034, 0.4116, 0.0035], ["V", "4a", 0.4812, 0.2553, 0.9666], ["P", "4a", 0.1287, 0.1958, 0.303], ["P", "4a", 0.1294, 0.1365, 0.8091], ["P", "4a", 0.146, 0.4728, 0.8382], ["P", "4a", 0.2253, 0.3552, 0.7098], ["P", "4a", 0.2529, 0.3135, 0.2546], ["P", "4a", 0.2653, 0.0197, 0.7743], ["P", "4a", 0.348, 0.1369, 0.6541], ["P", "4a", 0.3522, 0.1978, 0.1529], ["P", "4a", 0.3651, 0.4691, 0.6807], ["O", "4a", 0.0179, 0.214, 0.2987], ["O", "4a", 0.0283, 0.1094, 0.818], ["O", "4a", 0.0476, 0.4644, 0.8666], ["O", "4a", 0.0914, 0.1703, 0.6419], ["O", "4a", 0.0987, 0.163, 0.1381], ["O", "4a", 0.1295, 0.4695, 0.2211], ["O", "4a", 0.1288, 0.3086, 0.5641], ["O", "4a", 0.1343, 0.3374, 0.083], ["O", "4a", 0.1534, 0.0183, 0.1232], ["O", "4a", 0.1548, 0.4007, 0.7652], ["O", "4a", 0.22, 0.2609, 0.3525], ["O", "4a", 0.2177, 0.1445, 0.4625], ["O", "4a", 0.2171, 0.1897, 0.9669], ["O", "4a", 0.2282, 0.076, 0.8579], ["O", "4a", 0.2639, 0.4083, 0.6202], ["O", "4a", 0.2824, 0.4761, 0.0251], ["O", "4a", 0.3285, 0.0616, 0.7017], ["O", "4a", 0.3343, 0.2702, 0.2151], ["O", "4a", 0.3403, 0.3667, 0.3878], ["O", "4a", 0.34, 0.324, 0.873], ["O", "4a", 0.3565, 0.1887, 0.7781], ["O", "4a", 0.3678, 0.0209, 0.4307], ["O", "4a", 0.374, 0.1422, 0.278], ["O", "4a", 0.3978, 0.499, 0.8497], ["O", "4a", 0.4524, 0.2095, 0.1293], ["O", "4a", 0.4557, 0.1355, 0.6435], ["O", "4a", 0.4736, 0.4459, 0.6845]], "relaxed_in": "r²SCAN+U (U = 1 eV on V)", "starting_structure": "a measured one from the Crystallography Open Database"}, "values": {"electron_mass_mₑ": 26, "electron_masses_by_direction_mₑ": {"at 20° from the normal to the bc plane": 15, "at 20° from c": 23, "along b": "over 50"}, "electron_density_of_states_mass_mₑ": 7.6, "effective_density_of_conduction_states_at_300_K_per_cm3": 5.2e+20, "conduction_bottom_at": "zone-boundary point k = (0, 1, 0)", "distance_to_the_next_conduction_band_of_its_spin_eV": 0.0, "distance_to_the_conduction_bottom_of_the_other_spin_eV": 1.24, "hole_mass_mₑ": 12, "hole_masses_by_direction_mₑ": {"at 6° from the normal to the bc plane": 4.6, "at 6° from c": 34, "along b": "over 50"}, "hole_density_of_states_mass_mₑ": 5.2, "effective_density_of_valence_states_at_300_K_per_cm3": 3e+20, "valence_top_at": "zone-boundary point k = (0, 1, 0)", "distance_to_the_next_valence_band_of_its_spin_eV": 0.0, "distance_to_the_valence_top_of_the_other_spin_eV": 1.97}, "ground_state": {"method": "r²SCAN+U", "program": "dft", "energy_above_hull_meV_per_atom": 0, "magnetic_order": "ferromagnetic", "kind_of_order_is_decided_in_this_method": false}, "notes_on_the_results": {"notes": ["Electrons, whose edge lies at the zone-boundary point k = (0, 1, 0): 14.7 mₑ at 20° from the normal to the bc plane, 22.8 at 20° from c and 390 along b, with a harmonic mean of 26.2. Their density-of-states mass, that of one band with both spins which would hold as many carriers as all their valleys do, is 7.59 mₑ. At the edge's own wavevector, the next band of its spin lies 0.06 eV higher. Among the states within 0.1 eV of the edge, that vertical distance falls to zero. The other spin's edge lies about 1.24 eV higher.", "Holes, whose edge lies at the zone-boundary point k = (0, 1, 0): 4.60 mₑ at 6° from the normal to the bc plane, 33.7 at 6° from c and 170 along b, with a harmonic mean of 11.9. Their density-of-states mass, that of one band with both spins which would hold as many carriers as all their valleys do, is 5.24 mₑ. At the edge's own wavevector, the next band of its spin lies 0.08 eV lower. Among the states within 0.1 eV of the edge, that vertical distance falls to zero. The other spin's edge lies about 1.97 eV lower.", "The gap of these bands, 1.62 eV, is well under HSE06's, 3.33, but HSE06 can overstate the gaps of such compounds, so either may be the nearer.", "The remaining notes are on the crystal's structure and ground state.", "The magnetic order is undecided, since the lowest states are too close to rank with confidence."], "on_the_method": {"known_error": "We have no test on magnets or on bands as narrow as its electrons' and holes', whose masses depend strongly on the functional and the U, and whose real carriers often hop as small polarons."}}, "run_times": {"this_property": ["r²SCAN+U single point with band energies, 7 runs (78 atoms, 48 k-points, spin-polarised): from 3.5 min (bands at 23 k-points) to 15 min (bands at 160 k-points) on 16 vCPUs (AMD EPYC), summing to 70 min.", "BoltzTraP2, band interpolation and Boltzmann transport (78 atoms, 18 bands, 151 irreducible k-points): 4 s on 4 vCPUs (AMD EPYC).", "Together these used 19 vCPU-hours."]}}